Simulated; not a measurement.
{"formula": "CaPuO2Br", "space_group": "P2_1/m", "property": "magnetic ground state among collinear orders", "method": {"name": "r²SCAN", "program": "dft", "known_error": "On compounds of Ce, Yb and the actinides in our tests, it told rightly whether a magnet has a net moment or is an antiferromagnet in 29 of 41, and gave moments to 30 of 43 that have no magnetic order."}, "notes": ["The moments are spins alone, and a site's is that within a sphere whose radius is about 0.4 of its atom's shortest bond.", "A label such as O1 counts that element's sites, in the structure's order.", "The values with spin–orbit coupling rest on a further run, with no atom moved and the spins started along c. All the others leave it out. A small change in an actinide's spin doesn't show that the coupling matters little.", "A partly filled 5f shell has several states in r²SCAN, and a calculation can end in one that is up to 0.1 eV per atom above the lowest, with another gap and another ranking of the magnetic orders.", "The moments on plutonium are the spins alone, without the orbital moment, which opposes the spin and is usually as large or larger. The real moments on plutonium, and their order, may be quite different, or they may vanish. With five 5f electrons plutonium's real moment is about 1 μB at most, and with six it is zero, so a larger spin here doesn't mean a larger real moment.", "r²SCAN puts the filled 5f levels of plutonium too high and the empty ones too low, so the real gap may be much wider than r²SCAN's, as it was by 1.5 to 2 eV in our tests of three dioxides.", "With spin–orbit coupling a gap in r²SCAN is usually too narrow, so it needn't be nearer the real one than the gap without."], "caution": "Some of these results are doubtful; see the notes after them.", "structure": {"cell": {"a": 6.68, "b": 4.205, "c": 7.842, "beta": 104.42}, "sites": [["Ca", "2e", 0.1428, 0.25, 0.4065], ["Pu", "2e", 0.1705, 0.25, 0.908], ["O", "2e", 0.9674, 0.25, 0.1068], ["O", "2e", 0.9914, 0.25, 0.6366], ["Br", "2e", 0.5293, 0.25, 0.2612]], "relaxed_in": "r²SCAN", "starting_structure": "a calculated one from the Open Quantum Materials Database"}, "values": {"magnetic_order": "antiferromagnetic", "kind_of_order_is_decided_in_this_method": false, "net_moment_μB_per_formula_unit": 0.0, "site_moments_μB": {"Pu": [4.16, -4.16], "O1": [0.04, -0.04]}, "with_spin_orbit": {"sizes_of_spin_moments_μB": {"Pu": 4.0}}, "without_it_on_the_same_k_points": {"sizes_of_spin_moments_μB": {"Pu": 4.16}}, "list_of_orders": [{"order": "the ground state's order (spins opposed in none of the Pu–Pu pairs at 3.65 Å, none at 4.21 Å, all at 4.77 Å and all at 6.58 Å)", "energy_meV_per_magnetic_atom": -1.1}, {"order": "spins opposed in none of the Pu–Pu pairs at 3.65 Å, none at 4.21 Å, all at 4.77 Å and none at 6.58 Å", "energy_meV_per_magnetic_atom": -1.0}, {"order": "parallel spins", "energy_meV_per_magnetic_atom": 0}, {"order": "spins opposed in none of the Pu–Pu pairs at 3.65 Å, none at 4.21 Å, none at 4.77 Å and all at 6.58 Å", "energy_meV_per_magnetic_atom": 0.6}, {"order": "spins opposed in all of the Pu–Pu pairs at 3.65 Å, none at 4.21 Å, all at 4.77 Å and all at 6.58 Å", "energy_meV_per_magnetic_atom": 4.1}]}, "ground_state": {"method": "r²SCAN", "program": "dft", "energy_above_hull_meV_per_atom": 27}, "notes_on_the_results": {"notes": ["By their coarse meshes of k-points, the list's energies can be several meV off.", "The magnetic order is undecided, since the lowest states are too close to rank with confidence. One of them has a net moment of 5.0 μB per formula unit, and the values are for another. Spins are parallel out to 4.21 Å, and opposed in all of the Pu–Pu pairs at 4.77 Å and in all at 6.58 Å. The spins form (1 0 −1) layers 2.7 to 3.0 Å apart, two up and two down.", "This is the lowest state found from 11 collinear starts. The list's distances and energies, per Pu, are from rougher runs with fewer k-points, on the structure relaxed from parallel spins. With the full k-points, and relaxed only where that promised a gain, this state lies 0.8 meV per Pu below parallel spins. Relaxing this order promised next to no gain, so its structure is the one to which the parallel start relaxed. The list leaves out further states, from +4.2 up."]}}